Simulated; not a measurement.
{"what": "The passage of one C atom through monolayer h-BN with a four-atom hole (one N and its three neighbours) whose 6 rim atoms are replaced by O.", "series": ["Non-metal atoms through monolayer h-BN with a four-atom hole (one N and its three neighbours) whose 6 rim atoms are replaced by O (the atom changes)", "C atoms through openings in monolayer h-BN (the opening changes)"], "method": "Plane-wave PAW DFT in VASP 6.6.1, with Gaussian smearing of 0.01 eV, and a correction of the energy for the cell's dipole. Structures, and every value that names no other method, are from r²SCAN+rVV10 on Γ alone, at its own lattice constant. Structures, paths and vibrations are on quicker settings (450 eV, coarser grids and softer datasets), and the values under energies are single points at 500 eV. At each minimum and top the next lower total moment was tried too. So was the next higher, if the free guest and the empty sheet have that much, if moments were opposed, or if the gap for turning a spin was under 1.2 eV. Where a low-lying state had two or more unpaired electrons on separate atoms, one start with those opposed was tried as well. The values of HSE06+D3(BJ), rev-vdW-DF2, RPBE+D3(0) are single points at those structures, from r²SCAN+rVV10's lowest spin state and any of another total within 0.4 eV, and not their own minima or saddles. D3 is added by the library dftd3, with no three-body term. The periodic cell is neutral, with one guest, and the sheet free-standing, with no substrate or field. Spin is collinear, with no spin–orbit coupling. Energies are static, with no zero-point or thermal terms, except where they say so.", "search": "The learned potential PET-MAD-S 1.6 proposed the structures: it dropped the atom on up to ten spots of each face (or of one, where they're alike) and put it at 16 random places in the sheet, all within 3.1 Å of the defect's middle, and relaxed 4 ways through, of which 2 had their minima relaxed in DFT. The minima and tops given here were then relaxed in r²SCAN+rVV10, with every atom free and the cell fixed, by our own optimiser. A hop's images were roughly relaxed across it, each with a spring to its proposed place, and its saddle was then converged with no spring. A saddle's order was tested only in the guest's own vibrations. The atom was also dropped into the widest channel in r²SCAN+rVV10 itself, and straight over the potential's best landing if that lay within the sheet and no other drop had reached it. The path is the lowest over all those hops, which may be joined through copies by symmetry. Hops that looked far lower than the highest weren't climbed. No path was tried on which the atom stays behind in place of one of the sheet's, or carries one away, so a lower route may exist.", "lab_check": "This kind missed its only measured barrier: r²SCAN+rVV10 gives 4.2 eV for H through flat graphene, four times the 1.0 eV that one lab infers for it (Sun et al., arXiv:1912.09220), perhaps of another process. H's binding to graphene is within 3% of a value inferred from its lifetime on graphite, and Si's bond in graphene's vacancy within 4% of its imaged length. Six of seven observed sites or moments are right. The exception is H on h-BN, which is seen on B in a thin film, and here rests unbonded. Nothing is checked for the chalcogenides, or for a barrier at a defect.", "known_errors": "The search can miss a lower path or minimum. Two random cases that were searched again, harder and from another seed, gave the same within 1 meV, which is too few to say how often. The cell's size is still untested for atoms. The other functionals are at the main one's lattice constant, so part of their spread is strain. In graphene and h-BN, RPBE gains about 0.8 eV for each Å by which the sheet's bonds lengthen in all, which can be most of a low barrier, and rev-vdW-DF2 a third of that. ", "definitions": "A minimum counts if the guest has pulled none of the sheet's atoms from its place and lies within 3.9 Å of the defect's axis, or else only where no other was found. A landing is the lowest such one that an atom dropped from that side relaxed into, which can lie within the sheet, or any lower one on the paths at over 0.5 Å from the middle on that side, if the way from there has the same top. A barrier is the path's top over that landing, so it leaves out the energy to get away again afterwards. The binding energy is the free atom's and the empty sheet's, less that of the deepest minimum that counts, which needn't lie on the path. A height is over the sheet's middle plane, as that lies about the atom. ", "doubts": ["Some of these results are doubtful; see the notes after them."], "empty_sheet": {"cell": "B33O6N29", "lattice_constant_A": 2.498, "faces_are_alike": true, "widest_straight_channel_radius_to_the_nuclei_A": 2.55, "buckling_A": 0.01, "cell_moment_muB": 0, "gap_between_the_cells_levels_at_Γ_eV": {"r²SCAN+rVV10": 5.37, "HSE06+D3(BJ)": 5.85}, "about": "It was relaxed from the lowest form that an earlier search, in our DFT code, had found from starts near the plain cut. One whose atoms have hopped to other sites could be lower.", "largest_move_as_the_opening_relaxed_A": 0.1}, "free_atom_moment_muB": {"r²SCAN+rVV10": 2.0, "HSE06+D3(BJ)": 2.0, "rev-vdW-DF2": 2.0, "RPBE+D3(0)": 2.0}, "outcome": "From above the atom relaxes as far as it does from below, so no barrier was found on the way in. What holds it back is the depth of its minimum. In r²SCAN+rVV10 the opening holds the atom 2.5 eV more tightly than the perfect sheet's face does, so getting away costs more than passing.", "energies": {"barrier_from_above_eV": {"r²SCAN+rVV10": 0.0}, "binding_energy_eV": {"r²SCAN+rVV10": 3.58, "HSE06+D3(BJ)": 3.7, "rev-vdW-DF2": 3.89, "RPBE+D3(0)": 3.86}, "deepest_minimum_over_an_adatom_on_the_perfect_sheet_eV": {"r²SCAN+rVV10": -2.51, "HSE06+D3(BJ)": -2.7, "rev-vdW-DF2": -2.75, "RPBE+D3(0)": -2.83}}, "landing_from_above": {"nearest_neighbours_A": {"O": [1.24], "B": [1.58, 1.59]}, "moment_in_the_guest's_paw_sphere_muB": 0.0, "guest_bader_charge_e": -0.27, "largest_move_of_a_sheet_atom_A": 2.07, "sheet_bonds_opened": ["B–O from 1.37 to 2.48 Å", "B–O from 1.38 to 2.47 Å"], "cell_moment_muB": 0, "gap_between_the_cells_levels_at_Γ_eV": {"r²SCAN+rVV10": 2.01, "HSE06+D3(BJ)": 3.34}}, "held_in_the_widest_channel": {"about": "In r²SCAN+rVV10 on the quicker settings, with the atom held at the height at which that is narrowest, and all else roughly relaxed on a spring. It needn't be a minimum or a saddle.", "over_the_free_atom_eV": 0.16}, "structures": {"about": "Cartesian positions in Å, from r²SCAN+rVV10, of the guest and then of 24 of the sheet's atoms about its way.", "cell": [[14.99, 0.0, 0.0], [-7.495, 12.982, 0.0], [0.0, 0.0, 14.0]], "empty": ["B -2.44 2.88 0.00", "O -1.20 2.25 0.00", "N -2.49 4.33 0.00", "B 1.27 -3.55 0.00", "O 1.35 -2.17 0.00", "O 2.55 -0.08 0.00", "B 0.00 2.92 0.00", "O 1.20 2.25 0.00", "B -1.25 5.06 0.00", "N 0.00 4.36 0.00", "B 2.53 -1.46 0.00", "N 3.77 -2.18 0.00", "B 3.71 0.67 0.00", "N 4.99 -0.01 0.00", "B 2.44 2.88 0.00", "N 3.69 2.13 0.00", "B 1.25 5.06 0.00", "N 2.49 4.33 0.00", "B 4.96 2.86 0.00", "B -3.71 0.67 0.00", "O -2.55 -0.08 0.00", "N -3.69 2.13 0.00", "B -2.53 -1.46 0.00", "O -1.35 -2.17 0.00"], "landing_from_above": ["C 1.24 2.23 -0.95", "B -2.50 2.91 -0.20", "O -1.31 2.28 -0.49", "N -2.52 4.35 -0.09", "B 1.27 -3.52 0.17", "O 1.36 -2.14 0.22", "O 2.57 -0.05 0.20", "B -0.12 2.93 -0.54", "O 1.32 1.44 -1.90", "B -1.27 5.07 -0.12", "N -0.03 4.34 -0.25", "B 2.53 -1.43 0.18", "N 3.78 -2.16 0.13", "B 3.74 0.68 0.07", "N 5.01 0.00 0.09", "B 2.55 2.88 -0.32", "N 3.74 2.14 -0.04", "B 1.25 5.04 -0.18", "N 2.51 4.32 -0.18", "B 5.00 2.88 0.04", "B -3.72 0.68 0.04", "O -2.56 -0.07 0.09", "N -3.72 2.14 -0.03", "B -2.53 -1.44 0.10", "O -1.36 -2.15 0.14"]}, "notes_on_the_results": {"doubts": ["At the landing from above the guest has pulled one of the sheet's atoms from its place."]}, "run_times": ["r²SCAN+rVV10 relaxations of the perfect sheet's unit in VASP, at eight lattice constants (2 atoms): 412 s on 8 vCPUs (AMD EPYC).", "r²SCAN+rVV10 relaxation in VASP, with any trials of other spin states, 8 runs (68 to 69 atoms): 237 to 21,472 s each on 16 vCPUs (AMD EPYC, Intel Xeon).", "a search for resting places and paths, by the learned potential PET-MAD-S 1.6 (69 atoms): 851 s on 8 vCPUs (AMD EPYC).", "r²SCAN+rVV10 relaxation of one image across its path, in VASP (69 atoms): 2,620 s on 16 vCPUs (AMD EPYC).", "single points in VASP, with any trials of other spin states, by r²SCAN+rVV10, rev-vdW-DF2, RPBE+D3(0), 2 runs (68 to 69 atoms): 576 to 2,463 s each on 16 vCPUs (AMD EPYC, Intel Xeon).", "single points in VASP, with any trials of other spin states, by r²SCAN+rVV10, HSE06+D3(BJ), 2 runs (68 to 69 atoms): 368 to 384 s each on 32 vCPUs (AMD EPYC, Intel Xeon).", "single points in VASP, with any trials of other spin states, by r²SCAN+rVV10, rev-vdW-DF2, RPBE+D3(0) (1 atoms): 445 s on 8 vCPUs (AMD EPYC).", "single points in VASP, with any trials of other spin states, by r²SCAN+rVV10, HSE06+D3(BJ) (1 atoms): 322 s on 8 vCPUs (AMD EPYC).", "single points in VASP, with any trials of other spin states, by r²SCAN+rVV10 (1 atoms): 150 s on 8 vCPUs (AMD EPYC)."]}